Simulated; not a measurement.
{"formula": "LiCuPaS3", "space_group": "P2_1/m", "property": "orbital make-up of the electronic states", "method": {"name": "r²SCAN, with Löwdin's projections of the states", "program": "our DFT code", "known_error": "In our tests on 61 crystals, our DFT code and VASP agreed within 0.05 eV on a centre and 1 point on a share nine times in ten, but another choice of orbitals often changes a share by 10 to 60% of itself, and typically moves a centre by 0.1 eV, or by 0.3 for an early metal's d and 0.7 for a metal's p."}, "notes": ["Our DFT code projects the states on free atoms' orbitals, made orthogonal by Löwdin's method, and our own script averages over energy, so counts and shares are approximate.", "A shell's centre is the mean energy of the middle 80% of its filled states, over all its element's atoms, and its marks are the means around their 10% and 90% points. Its count includes its share of the bonds, so a formally empty shell has one too.", "Energies are from the valence-band top, and states are counted down to −12 eV, or −17 for Pa 6d and S 3p. A shell may have gaps between its marks, so its centre is a mean and needn't be a level. Weight in a distant band can pull a mark far out, and the centre too.", "In reality the 5f states of Pa are much changed by spin–orbit coupling and by correlation, which are left out, so their figures are only a rough guide.", "The shares of the highest filled and the lowest empty state are means over any states that are degenerate with them. Those within 0.3 eV can differ, since a flatter band nearby can outweigh that state.", "The rest of the states lies in shells that aren't named, such as most elements' outer s, or in no orbital, as between the atoms. Most metals' empty p shells aren't projected on, so their neighbours' counts and shares take in part of that weight.", "The d shell of Pa is wide enough to take in part of the neighbours' states, so its weight in the filled states can be too high.", "The remaining notes are on the crystal's structure and ground state.", "Few compounds of Pa have been made, so a missing competing phase is likelier than usual.", "A partly filled 5f shell has several states in r²SCAN, and a calculation can end in one that is up to 0.1 eV per atom above the lowest, with another gap and another ranking of the magnetic orders.", "r²SCAN puts the filled 5f levels of protactinium too high and the empty ones too low, so the real gap may be much wider than r²SCAN's.", "The ground state's two gaps alone don't show whether spin–orbit coupling has inverted the bands.", "r²SCAN can choose the wrong magnetic order, or give one to a crystal that really has none."], "caution": "The crystal's structure or ground state is in some doubt; see the notes after the results.", "structure": {"cell": {"a": 7.742, "b": 3.675, "c": 8.226, "beta": 103.5}, "sites": [["Li", "2e", 0.1443, 0.25, 0.1504], ["Cu", "2e", 0.5911, 0.25, 0.5902], ["Pa", "2e", 0.6874, 0.25, 0.2289], ["S", "2e", 0.0816, 0.25, 0.8369], ["S", "2e", 0.2685, 0.25, 0.4956], ["S", "2e", 0.5916, 0.25, 0.867]], "relaxed_in": "r²SCAN", "starting_structure": "a calculated one from the Alexandria database"}, "values": {"filled_shells": {"Cu 3d": {"electrons_per_atom": 9.7, "centre_eV": -3.45, "lower_mark_eV": -5.3, "upper_mark_eV": -2.0}, "Pa 6d": {"electrons_per_atom": 2.6, "centre_eV": null, "lower_mark_eV": null, "upper_mark_eV": -2.0}, "Pa 5f": {"electrons_per_atom": 1.8, "centre_eV": -1.81, "lower_mark_eV": -4.5, "upper_mark_eV": -0.3}, "S 3p": {"electrons_per_atom": 4.7, "centre_eV": -4.09, "lower_mark_eV": -6.1, "upper_mark_eV": -2.1}}, "shares_within_0.3_eV_of_the_valence_band_top_percent": {"Pa 5f": 59, "Pa 6d": 26, "S 3p": 9, "Cu 3d": 2, "the rest": 5}, "shares_within_0.3_eV_of_the_conduction_band_bottom_percent": {"Pa 5f": 87, "S 3p": 4, "Pa 6d": 4, "Cu 3d": 1, "the rest": 4}, "shares_of_the_highest_filled_state_percent": {"Pa 5f": 73, "Pa 6d": 17, "S 3p": 6, "Cu 3d": 1, "the rest": 2}, "shares_of_the_lowest_empty_state_percent": {"Pa 5f": 87, "S 3p": 5, "Pa 6d": 2, "Cu 3d": 1, "the rest": 5}}, "ground_state": {"method": "r²SCAN", "program": "our DFT code", "energy_above_hull_meV_per_atom": 46, "magnetic_order": "antiferromagnetic"}, "notes_on_the_results": {"notes": ["Part of Pa 6d lies far down, among the s bands, which pull its lower mark down to −13.8 eV, and can pull its centre too, which comes out at −5.68 eV, so neither is given as a value.", "The remaining notes are on the crystal's structure and ground state.", "The ground state's moments on protactinium are the spins alone, without the orbital moments that spin–orbit coupling brings. The real moments on protactinium, and their order, may be quite different, or they may vanish."]}, "run_times": {"this_property": ["Our DFT code, r²SCAN single point with density of states (24 atoms, 72 k-points, 450-point k-mesh for the density of states, spin-polarised): 89 s on 16 vCPUs (AMD EPYC)."]}}